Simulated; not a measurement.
{"material": "amorphous Si₅₉Ca₂₆B₁₅ oxynitride with 39% N", "nominal_atomic_percent": {"B": 6.27, "Ca": 10.86, "N": 22.7, "O": 35.51, "Si": 24.65}, "how_its_cells_were_made": "The learned potential PET-MAD-S 1.6 cooled 6 melts of about 98 atoms (starting temperature 3600 to 4400 K) at 100 to 120 K/ps, with its pressure corrected to DFT's, to 45% of their starting temperature, and then to 300 K in a few ps. VASP, in r²SCAN+rVV10 without spin, then relaxed each glass's atoms and volume at 0 K. Springs kept the hot anions from pairing. So fast a quench leaves more disorder than a real glass has, and the composition may really crystallise or unmix.", "caution": "Some of these results are doubtful; see the notes after them.", "cell": "Number 3 of 6. One cell's values scatter about the glass's.", "atoms_in_the_cell": {"B": 6, "Ca": 11, "N": 22, "O": 35, "Si": 24}, "structure": {"method": "A learned potential's quench, last relaxed in r²SCAN+rVV10 by our DFT code.", "cubic_cell_side_angstrom": 10.89, "positions_angstrom": {"B": [[4.83, 4.09, 10.72], [7.89, 10.37, 0.95], [8.62, 1.7, 2.01], [5.65, 10.28, 1.56], [5.1, 3.92, 7.36], [9.97, 0.63, 0.19]], "Ca": [[2.6, 4.18, 5.36], [6.58, 2.72, 4.35], [5.36, 6.97, 6.56], [8.25, 4.66, 6.76], [6.9, 4.29, 1.42], [0.87, 6.92, 6.32], [7.14, 0.88, 9.6], [3.59, 6.79, 0.68], [8.24, 8.56, 8.73], [10.63, 2.52, 5.0], [3.2, 1.19, 7.58]], "N": [[10.45, 3.91, 0.2], [4.07, 10.26, 6.42], [6.92, 0.26, 5.12], [0.83, 3.91, 2.94], [1.19, 7.52, 8.53], [0.32, 0.03, 0.65], [5.64, 9.2, 4.34], [4.96, 5.36, 10.33], [8.78, 0.64, 1.04], [8.48, 8.99, 4.23], [0.37, 10.29, 8.09], [5.04, 2.93, 0.4], [0.3, 8.48, 10.64], [6.04, 4.74, 7.77], [9.75, 6.83, 4.23], [1.22, 9.56, 5.48], [3.11, 8.82, 4.09], [9.8, 8.43, 6.71], [7.66, 4.72, 10.11], [6.98, 10.09, 2.12], [4.84, 7.06, 2.57], [0.48, 4.53, 6.31]], "O": [[1.37, 4.03, 8.98], [3.09, 0.94, 0.63], [9.7, 4.07, 8.5], [8.25, 2.3, 6.21], [1.97, 0.32, 3.35], [4.69, 1.21, 9.25], [1.49, 1.37, 9.53], [3.22, 5.15, 2.47], [9.5, 8.66, 1.73], [5.68, 4.45, 3.2], [7.46, 2.23, 2.38], [8.21, 4.45, 4.58], [7.65, 6.92, 6.11], [0.97, 8.99, 2.51], [2.26, 3.57, 0.63], [2.36, 9.89, 9.89], [2.17, 1.94, 5.38], [5.61, 0.33, 0.55], [7.85, 10.86, 7.72], [7.79, 9.78, 10.62], [4.22, 3.17, 6.83], [4.52, 9.62, 1.91], [3.2, 2.67, 3.06], [9.87, 6.27, 9.79], [4.51, 0.96, 4.31], [7.82, 6.7, 2.7], [9.8, 1.12, 9.78], [4.23, 5.67, 4.97], [3.11, 7.66, 6.58], [9.19, 4.78, 2.24], [9.76, 0.21, 5.86], [9.83, 2.25, 2.47], [6.58, 7.07, 8.84], [1.41, 5.91, 10.8], [0.15, 2.12, 7.53]], "Si": [[8.84, 7.8, 5.49], [1.86, 0.32, 10.74], [10.4, 3.72, 1.96], [4.6, 5.62, 3.39], [9.3, 4.72, 9.98], [2.99, 9.06, 5.83], [7.12, 9.9, 3.85], [6.38, 5.54, 9.32], [8.92, 7.89, 3.03], [10.68, 9.83, 6.47], [4.52, 1.4, 10.83], [0.27, 3.8, 7.76], [2.94, 1.42, 4.06], [1.7, 9.66, 3.79], [0.45, 6.95, 9.92], [2.33, 3.8, 2.27], [8.16, 0.68, 6.3], [1.1, 9.07, 9.16], [8.73, 5.58, 3.59], [4.54, 8.54, 3.21], [1.16, 4.28, 10.57], [0.14, 0.99, 8.68], [0.03, 9.26, 1.21], [5.2, 10.62, 5.23]]}}, "density": {"method": "The volume that VASP's r²SCAN+rVV10 gave after the learned potential's quench.", "known_error": "It was 4% from the measured density (root mean square) in 45 oxide glasses and dense films.", "g_per_cm3": 2.63}, "thermal_conductivity": {"method": "Calculated by the harmonic theory of Allen and Feldman, in r²SCAN+rVV10 without spin, by our plane-wave PAW DFT code. That relaxed the cell's atoms again at its volume, to 0.003 eV/Å, and found its force constants by perturbation theory, at 500 eV and Γ. They were interpolated to 4×4×4 wavevectors, with the long-ranged forces of the Born charges. A mode's diffusivity sums its couplings to the others by the heat flux, and we gave that sum's delta function a Gaussian's standard deviation of 1.5 meV, which is four spacings of the lower half of the modes. The modes have Bose–Einstein statistics, and the structure is frozen at every temperature. Anharmonicity, the long free paths of sound waves, any electrons' heat and a film's interfaces are left out.", "known_error": "It usually reads low, and it failed its check on films. For about 55 bulk oxide glasses at room temperature, it gave a median 0.8 of the measured value, and 0.65 to 1.1 for eight in ten. About a quarter of those were measured as diffusivities, which we multiplied by our own heat capacities. For 19 oxide and nitride films the median was 0.8 too, but that range was 0.5 to 1.6, and it predicted the changes between one laboratory's films no better than assuming none. In–Zn and In–Ga–Zn oxides read 0.45 to 0.75, and no oxide of Hf or Zr could be checked. Other temperatures are nearly unchecked, and the cold values can be much lower still, as Si₃N₄'s was at 100 K.", "at_300_k_w_per_m_k": 0.825, "along_x_y_and_z_at_300_k_w_per_m_k": [0.822, 0.84, 0.812], "by_temperature_w_per_m_k": {"100 K": 0.422, "150 K": 0.581, "200 K": 0.69, "250 K": 0.767, "300 K": 0.825, "400 K": 0.902, "500 K": 0.95, "600 K": 0.981}}, "dielectric_response": {"method": "Perturbation theory in r²SCAN+rVV10 by our DFT code, on a shifted 2×2×2 mesh, with the ions' part from the harmonic modes at Γ. One soft mode can dominate that part in a cell.", "known_error": "These weren't themselves checked against measurements. In 356 oxide cells both constants were a median 2% above those of a method in VASP, whose static constant erred by about 25% against measured oxides. That one was 1.6 to 1.8 times too high for five of nine films with much La or Zr, and only 0.4 to 0.6 of the four highest measured constants, those of Nb₂O₅, SrTa₂O₆, LaLuO₃ and a bismuth borate.", "electronic_dielectric_constant": 2.98, "static_dielectric_constant": 7.66, "mean_born_charges_e": {"B": 1.9, "Ca": 2.39, "N": -2.11, "O": -1.84, "Si": 3.04}}, "notes_on_the_results": {"caution": ["In this cell, as last relaxed in r²SCAN+rVV10 by our DFT code, boron has only two neighbours within 2 Å at 2 of 6 sites. The learned potential's fast quench often leaves such atoms, which a real glass needn't have. In r²SCAN+rVV10, cells with them typically have a harmonic mode at 1,800 to 2,100 cm⁻¹, which cells without them lack."]}, "run_times": ["r²SCAN+rVV10 relaxation, perturbation theory with a field and Allen–Feldman sums in our DFT code (98 atoms): 392 s on 16 vCPUs (AMD EPYC)."]}